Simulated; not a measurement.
{"formula": "C10H12N8O4", "space_group": "C2/c", "property": "electric field gradients and quadrupole couplings", "method": {"name": "r²SCAN+rVV10", "program": "dft", "known_error": "In our tests on 74 crystals, 83 quadrupole couplings of various elements lay typically 10% from the measured ones, and within 25% four times in five, though small ones can be far off."}, "notes": ["The gradients are for atoms at rest. Vzz is the tensor's principal value of largest size. A coupling is the size of eQVzz/h, for the isotope's tabulated quadrupole moment Q (Stone, IAEA, INDC(NDS)-0833, 2021). A site's number counts its element's sites in the structure's order.", "Our tests had no ²H, and no ¹⁴N in a molecule. Where water or a CH₃, NH₃ or NH₄ group turns, a measured coupling is an average, and can be far smaller.", "The remaining notes are on the crystal's structure and ground state.", "In a crystal of molecules, the gap in r²SCAN+rVV10 was typically 35 to 45% narrower than by G₀W₀ in our tests."], "structure": {"cell": {"a": 19.401, "b": 3.531, "c": 20.272, "beta": 113.25}, "sites": [["C", "8f", 0.1115, 0.01, 0.3948], ["C", "8f", 0.1134, 0.4101, 0.6802], ["C", "8f", 0.18, 0.1188, 0.9466], ["C", "8f", 0.1943, 0.0565, 0.0202], ["C", "8f", 0.2316, 0.3005, 0.9229], ["H", "8f", 0.0227, 0.369, 0.1002], ["H", "8f", 0.0412, 0.3538, 0.2178], ["H", "8f", 0.089, 0.4114, 0.5733], ["H", "8f", 0.1247, 0.4591, 0.7834], ["H", "8f", 0.1954, 0.1375, 0.6584], ["H", "8f", 0.207, 0.1497, 0.7482], ["O", "8f", 0.151, 0.1123, 0.5413], ["O", "8f", 0.2206, 0.3522, 0.859], ["N", "8f", 0.0549, 0.1167, 0.3522], ["N", "8f", 0.0702, 0.481, 0.6117], ["N", "8f", 0.0906, 0.492, 0.2314], ["N", "8f", 0.1802, 0.2452, 0.6974]], "relaxed_in": "r²SCAN+rVV10", "starting_structure": "a measured one from the Crystallography Open Database"}, "values": {"sites": {"C1": {"Vzz_1e21_V_per_m2": -3.91, "asymmetry": 0.13}, "C2": {"Vzz_1e21_V_per_m2": 2.83, "asymmetry": 0.1}, "C3": {"Vzz_1e21_V_per_m2": 1.82, "asymmetry": 0.23}, "C4": {"Vzz_1e21_V_per_m2": 3.96, "asymmetry": 0.25}, "C5": {"Vzz_1e21_V_per_m2": 3.97, "asymmetry": 0.27}, "H1": {"Vzz_1e21_V_per_m2": 3.64, "asymmetry": 0.19, "isotope": "2H", "quadrupole_coupling_size_MHz": 0.252, "highest_NQR_line_MHz": 0.201}, "H2": {"Vzz_1e21_V_per_m2": 3.37, "asymmetry": 0.19, "isotope": "2H", "quadrupole_coupling_size_MHz": 0.233, "highest_NQR_line_MHz": 0.186}, "H3": {"Vzz_1e21_V_per_m2": 3.43, "asymmetry": 0.2, "isotope": "2H", "quadrupole_coupling_size_MHz": 0.237, "highest_NQR_line_MHz": 0.19}, "H4": {"Vzz_1e21_V_per_m2": 3.31, "asymmetry": 0.19, "isotope": "2H", "quadrupole_coupling_size_MHz": 0.229, "highest_NQR_line_MHz": 0.182}, "H5": {"Vzz_1e21_V_per_m2": 3.14, "asymmetry": 0.17, "isotope": "2H", "quadrupole_coupling_size_MHz": 0.217, "highest_NQR_line_MHz": 0.172}, "H6": {"Vzz_1e21_V_per_m2": 3.55, "asymmetry": 0.17, "isotope": "2H", "quadrupole_coupling_size_MHz": 0.246, "highest_NQR_line_MHz": 0.194}, "O1": {"Vzz_1e21_V_per_m2": -15.9, "asymmetry": 0.1, "isotope": "17O", "quadrupole_coupling_size_MHz": 9.86, "highest_NQR_line_MHz": 2.95}, "O2": {"Vzz_1e21_V_per_m2": -15.3, "asymmetry": 0.15, "isotope": "17O", "quadrupole_coupling_size_MHz": 9.46, "highest_NQR_line_MHz": 2.82}, "N1": {"Vzz_1e21_V_per_m2": -6.89, "asymmetry": 0.37, "Vzz_axis": "towards a neighbouring C", "isotope": "14N", "quadrupole_coupling_size_MHz": 3.41, "highest_NQR_line_MHz": 2.87}, "N2": {"Vzz_1e21_V_per_m2": -8.59, "asymmetry": 0.32, "Vzz_axis": "at 88° to the line to its nearest atom, an H", "isotope": "14N", "quadrupole_coupling_size_MHz": 4.25, "highest_NQR_line_MHz": 3.53}, "N3": {"Vzz_1e21_V_per_m2": -7.72, "asymmetry": 0.4, "Vzz_axis": "at 89° to the line to its nearest atom, an H", "isotope": "14N", "quadrupole_coupling_size_MHz": 3.82, "highest_NQR_line_MHz": 3.24}, "N4": {"Vzz_1e21_V_per_m2": -8.18, "asymmetry": 0.38, "Vzz_axis": "at 84° to the line to its nearest atom, an H", "isotope": "14N", "quadrupole_coupling_size_MHz": 4.04, "highest_NQR_line_MHz": 3.41}}}, "ground_state": {"method": "r²SCAN+rVV10", "program": "dft", "energy_above_hull_meV_per_atom": 148, "magnetic_order": "none"}, "notes_on_the_results": {"notes": ["By Löwdin's projections, N2's p orbital along the axis of Vzz holds 1.69 electrons, and the two across it 1.29 each on average; N3's p orbital along the axis of Vzz holds 1.66 electrons, and the two across it 1.29 each on average; N4's p orbital along the axis of Vzz holds 1.69 electrons, and the two across it 1.29 each on average. These counts move charge from anions to cations, so they compare only between sites with like neighbours, and to about 0.03 electron. In our tests such counts followed large changes of a gradient, but not always those of about 10%."]}, "run_times": {"this_property": ["r²SCAN+rVV10 single point with electric field gradients (68 atoms, 90 k-points): 30 s on 16 vCPUs (AMD EPYC).", "r²SCAN+rVV10 single point (68 atoms, 90 k-points): 57 s on 16 vCPUs (Intel Xeon).", "Together these used 23 vCPU-minutes."]}}